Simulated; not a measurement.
{"formula": "Ba3CeTh2N6", "space_group": "C2/m", "property": "Bader charges", "method": {"name": "r²SCAN, with Bader's analysis of the density", "program": "our DFT code", "known_error": "In our tests on over 100 crystals, our DFT code's and VASP's mean charges of an element differed by 0.01 e in the median, and by about 0.3 e at most, in perchlorates, where our DFT code's match a calculation with all the electrons."}, "notes": ["A Bader charge is not an oxidation state: in a salt it's usually smaller, and in an alloy it also counts how the atoms share the space.", "Our own script averages the atoms' charges, and gives any maximum of the density on a bond between two like atoms of a non-metal or metalloid to those atoms.", "The values leave out spin–orbit coupling.", "The remaining notes are on the crystal's structure and ground state.", "The ground state's two gaps alone don't show whether spin–orbit coupling has inverted the bands.", "With spin–orbit coupling a gap in r²SCAN is usually too narrow, unless the bands are inverted, so it needn't be nearer the real one than the gap without."], "caution": "The crystal's structure or ground state is in some doubt; see the notes after the results.", "structure": {"cell": {"a": 6.49, "b": 11.243, "c": 6.774, "beta": 108.59}, "sites": [["Ba", "2a", 0, 0, 0], ["Ba", "4g", 0, 0.3355, 0], ["Ce", "2d", 0, 0.5, 0.5], ["Th", "4h", 0, 0.1669, 0.5], ["N", "4i", 0.2349, 0, 0.6939], ["N", "8j", 0.2293, 0.3351, 0.6942]], "relaxed_in": "r²SCAN", "starting_structure": "a calculated one from the Alexandria database"}, "values": {"mean_charges_e": {"Ba": 1.34, "Ce": 2.0, "Th": 2.35, "N": -1.79}, "mean_basin_volumes_Å3": {"Ba": 24.8, "Ce": 17.6, "Th": 19.6, "N": 17.2}}, "ground_state": {"method": "r²SCAN", "program": "our DFT code", "energy_above_hull_meV_per_atom": 33, "magnetic_order": "none"}, "notes_on_the_results": {"notes": ["The remaining notes are on the crystal's structure and ground state.", "In r²SCAN, a gap as narrow as this crystal's is often half the real one, or less."]}, "run_times": {"this_property": ["Our DFT code, r²SCAN single point with Bader charges (12 atoms, 180 k-points): 40 s on 4 vCPUs (Intel Xeon)."]}}